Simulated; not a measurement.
{"reaction": "Al(NEt2)3 → AlH(NEt2)2 + EtN=CHMe", "what": "β-Hydride elimination from NEt2 in tris(diethylamido)aluminium, in the gas", "ligands": {"NEt2": "diethylamido"}, "about": "Each species is calculated as one uncharged molecule in vacuum, in its lowest form found, whatever its form in a real solid, liquid or vapour. Molecules are chosen to fill series, and some have never been made.", "series": ["β-Hydride elimination from NEt2 in M(NEt2)3, in the gas", "β-Hydride elimination from X in AlX3, in the gas", "β-Hydride elimination from NEt2 in Al(NEt2)Z2, in the gas"], "method": {"program": "The DFT code, in Gaussian basis sets, with all electrons and scalar relativity (X2C).", "structures": "Shapes, conformers and spins were searched with the learned potential OrbMol-v2. The lowest few of each spin were then relaxed in PBE0-D3(BJ), which also gave the harmonic vibrations. That used x2c-TZVPPall on C and H, and the energies' basis on other atoms.", "energies": "Single points on those structures, each with a search for lower electronic states, in x2c-TZVPPall (quadruple zeta from K on) with added diffuse functions, and with no counterpoise correction. Open shells are unrestricted, and so is a singlet where that lowers it. Each species has the spin that is lowest in ωB97M-V, which is the main method. ωB97M(2) is a double hybrid.", "CCSD(T)": "On restricted Hartree–Fock orbitals, in x2c-TZVPPall, plus MP2's change on going to x2c-QZVPPall with added diffuse functions. Hf to Hg instead have cc-pwCVTZ-PP and cc-pwCVQZ-PP, with core potentials. The valence is correlated, with any shells just under it, and the rest is frozen. It isn't extrapolated to a complete basis.", "thermal_terms": "An ideal gas at 1 bar, of rigid rotors with PBE0-D3(BJ)'s unscaled harmonic vibrations. The entropy of modes under about 100 cm⁻¹ is damped by Grimme's formula. Only one conformer counts, so entropies and free energies of floppy molecules are rough. All the methods share these terms, and the spin–orbit shift.", "charges_and_bond_orders": "Intrinsic charges and spin populations come from the DFT code's own form of intrinsic atomic orbitals, and bond orders are Wiberg–Mayer indices in similar orbitals.", "spin_orbit_coupling": "Only degenerate radicals' first-order lowering is counted, from their PBE0 orbitals, or for a free atom from the DFT code's built-in PBE atom."}, "check_against_measurements": "This kind of step is unchecked, as the check had no such case. On 16 measured enthalpies of reductive elimination (of H2, CH4, SiH4 or a halogen, mostly from groups 13 and 14), ωB97M-V is off by a mean of 11 kJ/mol (3.7%), and passes the marks that were set beforehand.", "check_of_the_search": "Of 139 random reactions that were searched again, with 2.5 times the effort and other random starts, 0 of 263 species and 2 of 32 saddles came out over 4 kJ/mol lower. The largest fall in a barrier was 41 kJ/mol (13%). The reaction enthalpies moved by a mean of 0.1 kJ/mol (0.04%). That leaves out 1 whose repeat hadn't ended.", "products_less_reactants": {"enthalpy_at_298_K_kJ_per_mol": {"ωB97M-V": 148.2, "PBE0-D3(BJ)": 152.3, "r²SCAN-D4": 147.5, "ωB97M(2)": 142.7, "CCSD(T)": 142.2}, "agreement": "The 5 values agree on its sign. They span 10 kJ/mol, or 7% of ωB97M-V's.", "its_parts_kJ_per_mol": {"ωB97M-V electronic energy": 166.4, "spin–orbit shift": 0.0, "PBE0-D3(BJ) zero-point energy": -19.3, "heating to 298 K": 1.1}, "PBE0-D3(BJ)_entropy_at_298_K_J_per_mol_K": 199, "ωB97M-V_Gibbs_energy_at_1_bar_kJ_per_mol": {"298 K": 89, "500 K": 46, "700 K": 3}, "D3(BJ)_dispersion's_part_of_PBE0's_value_kJ_per_mol": 30.1}, "barrier": {"path": "One step, in the reactant's spin, in which a hydrogen moves from the ligand's β carbon to the centre, through a four-membered ring. No other mechanism was searched, and one may be faster.", "search": "It's the lowest found in 48 tries with the learned potential OrbMol-v2, refined in PBE0-D3(BJ). Only the potential's own saddle, which lies close by, was followed downhill to both sides.", "check_against_measurements": "This reaction counts as unchecked, as the check had too few cases like it. A check on 9 measured activation energies (of β-hydride elimination from alkyls of B, Al and Ga, and of the decay of SiH4, Si2H6 and GeH4) missed its marks, as only 5 gave a saddle in PBE0. With ωB97M-V added for such saddles, 9 of the same cases give one, and ωB97M-V is off by a mean of 10 kJ/mol (6.3%), and most on Si2H6, whose saddle lies under its products. Its changes between like molecules are 83% off, and too few are clear for a verdict.", "from_the_separate_reactants_to_the_saddle_without_tunnelling": {"enthalpy_at_298_K_kJ_per_mol": {"ωB97M-V": 153.8, "PBE0-D3(BJ)": 147.6, "r²SCAN-D4": 137.9, "ωB97M(2)": 158.1, "CCSD(T)": 158.5}, "agreement": "The 5 values agree on its sign. They span 21 kJ/mol, or 13% of ωB97M-V's.", "its_parts_kJ_per_mol": {"ωB97M-V electronic energy": 170.0, "spin–orbit shift": 0.0, "PBE0-D3(BJ) zero-point energy": -15.5, "heating to 298 K": -0.7}, "PBE0-D3(BJ)_entropy_at_298_K_J_per_mol_K": -6, "ωB97M-V_Gibbs_energy_at_1_bar_kJ_per_mol": {"298 K": 156, "500 K": 157, "700 K": 158}, "D3(BJ)_dispersion's_part_of_PBE0's_value_kJ_per_mol": -3.0}, "saddle_in_PBE0-D3(BJ)": {"imaginary_wavenumber_cm⁻¹": 555, "breaking": [{"bond": "C–H", "length_Å": 1.771, "order": 0.25}, {"bond": "Al–N", "length_Å": 1.971, "order": 0.44}], "forming": [{"bond": "Al–H", "length_Å": 1.72, "order": 0.48}], "moving_hydrogen's_intrinsic_charge_e": -0.22, "centre's_intrinsic_charge_e": 1.03, "atoms_Å": "Al 0.000 0.000 0.000; C -2.304 0.200 -2.127; C -2.500 1.136 -0.954; N -1.492 1.007 0.071; C -1.728 1.889 1.194; C -2.861 1.451 2.113; H -1.340 0.360 -2.615; H -3.084 0.362 -2.873; H -2.341 -0.845 -1.816; H -2.526 2.175 -1.327; H -3.501 0.952 -0.539; H -0.814 1.959 1.792; H -1.932 2.911 0.832; H -2.994 2.161 2.933; H -2.641 0.470 2.541; H -3.811 1.381 1.581; C 0.867 2.714 -2.181; C 1.381 2.473 -0.779; N 1.576 1.048 -0.550; C 2.096 0.668 0.608; C 2.772 1.563 1.589; H 0.768 3.783 -2.376; H 1.547 2.287 -2.919; H -0.113 2.255 -2.313; H 0.671 2.895 -0.055; H 2.331 2.999 -0.638; H 0.690 0.173 1.565; H 2.388 -0.380 0.653; H 2.215 2.481 1.762; H 3.754 1.833 1.185; H 2.921 1.046 2.535; C 0.607 -2.288 -3.067; C 1.164 -1.985 -1.681; N 0.174 -1.653 -0.683; C -0.666 -2.767 -0.316; C -1.482 -2.499 0.932; H 0.063 -1.428 -3.461; H -0.078 -3.138 -3.050; H 1.415 -2.530 -3.761; H 1.750 -2.857 -1.344; H 1.867 -1.151 -1.768; H -1.356 -3.044 -1.130; H -0.038 -3.657 -0.149; H -2.096 -3.365 1.188; H -0.832 -2.280 1.783; H -2.151 -1.646 0.793"}}, "rates": {"method": "Transition-state theory for this one path, with no tunnelling or recrossing. It's capped where the step or its reverse would outrun the collisions of hard spheres 5 Å across. It's the forward rate alone, in the high-pressure limit, so a small molecule at a reactor's pressure can be far slower, and a surface far faster. The rates aren't checked against measurements, and an error of 10 kJ/mol changes one 8-fold at 300 °C. The methods share their entropies, whose error can be tenfold too, and isn't in the spread.", "200 °C": {"log10_of_the_rate_per_s": {"ωB97M-V": -4.3, "PBE0-D3(BJ)": -3.6, "r²SCAN-D4": -2.5, "ωB97M(2)": -4.8, "CCSD(T)": -4.8}, "spread_across_methods_in_powers_of_ten": 2.3, "in_ωB97M-V": {"set_by": "the saddle", "ΔH_kJ_per_mol": 154, "log10_of_the_prefactor_of_exp(−ΔH/RT)_per_s": 12.7}}, "300 °C": {"log10_of_the_rate_per_s": {"ωB97M-V": -1.2, "PBE0-D3(BJ)": -0.7, "r²SCAN-D4": 0.2, "ωB97M(2)": -1.6, "CCSD(T)": -1.7}, "spread_across_methods_in_powers_of_ten": 1.9, "in_ωB97M-V": {"set_by": "the saddle", "ΔH_kJ_per_mol": 154, "log10_of_the_prefactor_of_exp(−ΔH/RT)_per_s": 12.8}}, "400 °C": {"log10_of_the_rate_per_s": {"ωB97M-V": 0.9, "PBE0-D3(BJ)": 1.4, "r²SCAN-D4": 2.2, "ωB97M(2)": 0.6, "CCSD(T)": 0.5}, "spread_across_methods_in_powers_of_ten": 1.6, "in_ωB97M-V": {"set_by": "the saddle", "ΔH_kJ_per_mol": 154, "log10_of_the_prefactor_of_exp(−ΔH/RT)_per_s": 12.8}}}, "species": [{"species": "Al(NEt2)3", "name": "tris(diethylamido)aluminium", "formula": "C12H30AlN3", "spin": "singlet", "starts_relaxed": {"by the learned potential": 48, "by DFT, until clearly higher": 2}, "in_PBE0-D3(BJ)": {"bonds_to_the_centre": [{"ligand": "NEt2", "count": 3, "distances_Å": {"Al–N": 1.786}, "bond_order": 0.85, "relaxed_force_constant_N_per_m": 357, "ligand's_intrinsic_charge_e": -0.37}], "angles_degrees": {"N–Al–N": [115, 119, 126]}, "centre's_charge_e": {"intrinsic": 1.12, "Bader": 2.43}, "dipole_moment_D": 0.24, "highest_filled_level_eV": -5.81, "orbital_gap_eV": 5.57, "zero_point_energy_kJ_per_mol": 1097.0, "entropy_at_298_K_J_per_mol_K": 647, "strongest_harmonic_infrared_bands_[cm⁻¹,km/mol]": [[1204, 264], [1244, 205], [2955, 242], [2965, 246], [3116, 192]], "atoms_Å": "Al 0.000 0.000 0.000; C -2.663 -0.309 -1.726; C -2.823 0.516 -0.466; N -1.564 0.846 0.161; C -1.652 1.972 1.069; C -2.452 1.701 2.336; H -2.055 0.224 -2.462; H -3.637 -0.514 -2.175; H -2.181 -1.266 -1.523; H -3.343 1.452 -0.719; H -3.498 -0.017 0.223; H -0.639 2.272 1.354; H -2.094 2.835 0.547; H -2.464 2.583 2.979; H -2.014 0.872 2.897; H -3.488 1.442 2.109; C 0.936 2.763 -1.319; C 1.746 2.310 -0.121; N 1.510 0.928 0.235; C 2.610 0.325 0.959; C 2.815 0.877 2.363; H 1.154 3.805 -1.560; H 1.175 2.153 -2.195; H -0.136 2.679 -1.131; H 1.548 2.994 0.720; H 2.814 2.431 -0.353; H 2.434 -0.753 1.027; H 3.543 0.451 0.388; H 1.916 0.732 2.968; H 3.037 1.946 2.345; H 3.647 0.373 2.860; C 0.936 -2.660 -2.532; C 1.331 -2.175 -1.144; N 0.218 -1.744 -0.320; C -0.646 -2.828 0.086; C -1.510 -2.486 1.283; H 0.417 -1.870 -3.081; H 0.273 -3.525 -2.483; H 1.819 -2.951 -3.105; H 1.881 -2.978 -0.629; H 2.030 -1.340 -1.249; H -1.298 -3.166 -0.734; H -0.020 -3.696 0.339; H -2.127 -3.340 1.567; H -0.890 -2.214 2.142; H -2.177 -1.648 1.073"}}, {"species": "AlH(NEt2)2", "name": "bis(diethylamido)hydridoaluminium", "formula": "C8H21AlN2", "spin": "singlet", "starts_relaxed": {"by the learned potential": 52, "by DFT, until clearly higher": 2}, "in_PBE0-D3(BJ)": {"bonds_to_the_centre": [{"ligand": "H", "count": 1, "distances_Å": {"Al–H": 1.58}, "bond_order": 0.91, "relaxed_force_constant_N_per_m": 213, "ligand's_intrinsic_charge_e": -0.23}, {"ligand": "NEt2", "count": 2, "distances_Å": {"Al–N": 1.779}, "bond_order": 0.91, "relaxed_force_constant_N_per_m": 372, "ligand's_intrinsic_charge_e": -0.37}], "angles_degrees": {"H–Al–N": [118], "N–Al–N": [124]}, "centre's_charge_e": {"intrinsic": 0.97, "Bader": 2.35}, "dipole_moment_D": 0.94, "highest_filled_level_eV": -5.92, "orbital_gap_eV": 5.69, "zero_point_energy_kJ_per_mol": 749.7, "entropy_at_298_K_J_per_mol_K": 516, "strongest_harmonic_infrared_bands_[cm⁻¹,km/mol]": [[715, 186], [1056, 166], [1403, 155], [1932, 148], [3119, 198]], "atoms_Å": "Al 0.000 0.000 0.000; H -0.900 -1.294 0.110; C 1.254 2.500 -2.538; C 1.849 1.324 -1.776; N 0.903 0.259 -1.511; C 0.671 -0.631 -2.635; C 1.811 -1.602 -2.905; H 0.444 2.958 -1.966; H 0.844 2.184 -3.500; H 2.011 3.263 -2.733; H 2.259 1.684 -0.828; H 2.709 0.933 -2.333; H 0.463 -0.051 -3.544; H -0.239 -1.209 -2.441; H 2.747 -1.082 -3.117; H 1.584 -2.233 -3.768; H 1.974 -2.248 -2.040; C -1.897 1.458 2.922; C -0.605 0.707 2.632; N 0.046 1.104 1.394; C 0.719 2.385 1.456; C 2.088 2.331 2.120; H -2.331 1.127 3.869; H -2.626 1.280 2.129; H -1.734 2.535 2.993; H -0.830 -0.363 2.582; H 0.083 0.825 3.479; H 0.829 2.782 0.443; H 0.093 3.114 1.984; H 2.758 1.671 1.565; H 2.541 3.324 2.163; H 2.020 1.951 3.141"}}, {"species": "EtN=CHMe", "name": "N-ethylethanimine", "formula": "C4H9N", "smiles": "CC=NCC", "spin": "singlet"}], "run_times": ["search over shapes, conformers and spins, with the learned potential OrbMol-v2, 3 runs (14 to 46 atoms): 39 to 903 s each on 4 vCPUs (AMD EPYC).", "PBE0-D3(BJ) relaxations and vibrations, in the DFT code, 2 runs (32 to 46 atoms): 205 to 680 s each on 16 vCPUs (AMD EPYC).", "single points in four functionals, with PBE0's charges and bond orders, in the DFT code, 3 runs (32 to 46 atoms): 147 to 475 s each on 16 vCPUs (AMD EPYC, Intel Xeon).", "PBE0-D3(BJ) relaxations and vibrations, in the DFT code (14 atoms): 23 s on 4 vCPUs (AMD EPYC).", "single points in four functionals, with PBE0's charges and bond orders, in the DFT code (14 atoms): 47 s on 4 vCPUs (AMD EPYC).", "CCSD(T) in a triple-zeta basis, and MP2 in a quadruple-zeta one, in the DFT code, 3 runs (32 to 46 atoms): 40 to 178 s each on one H200.", "CCSD(T) in a triple-zeta basis, and MP2 in a quadruple-zeta one, in the DFT code (14 atoms): 19 s on 16 vCPUs (AMD EPYC).", "search for the saddle point, with the learned potential OrbMol-v2 (46 atoms): 1,958 s on 4 vCPUs (AMD EPYC).", "PBE0-D3(BJ) saddle search and vibrations, in the DFT code (46 atoms): 419 s on 16 vCPUs (AMD EPYC)."]}